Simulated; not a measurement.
{"formula": "BeSiN2", "space_group": "Pna2_1", "property": "point defect", "of": {"defect": "Fe on Be's site"}, "method": {"name": "r²SCAN supercell at one k-point, searched from several starting structures in PBEsol, relaxed in VASP, given its energies by single points in our DFT code, corrected for its size, and set against HSE06's band edges", "program": "VASP 6.6.1 for the supercells' structures, with our DFT code for their energies, our DFT code for the band edges and the permittivity, and pydefect 0.10.1 for the correction", "known_error": "Twenty-nine levels of Ti to Cu, nearly all in tetrahedral semiconductors, were 0.2 eV from measured ones on average, but both in gaps of over 3.5 eV were 0.8 too high; formation energies were 0.5 eV off for Schottky and Frenkel pairs, nearly all in halides, and a like calculation of neutral oxygen vacancies was 0.8 eV off. All those tests but the oxygen vacancies' had VASP's energies for the supercells, and not our DFT code's. The cells weren't relaxed again in our DFT code, which would usually change the energies only slightly. A capture's relaxation and emission peak are more sensitive to that."}, "notes": ["Charges from +4 to −4 were calculated, in a supercell of 128 atoms whose images lie 11.0 Å apart. There, at one mean-value k-point, away from Γ, VASP relaxed 42 defect structures with PBEsol, and then, with r²SCAN, the best at each charge that the defect held. A relaxation stops, often at its first step in the second functional, once it is predicted to gain under 4 meV more in the first or 8 meV in the second, and that gain is counted. One that runs out of steps may have up to 50 meV left. The size correction (after Kumagai and Oba) uses a static permittivity of 8.0 to 9.1 by axis.", "The remaining notes are on the crystal's structure and ground state.", "The gap in r²SCAN is typically 20 to 30% too narrow, by our tests."], "caution": "Some of these results are doubtful; see the notes after them.", "structure": {"cell": {"a": 4.971, "b": 5.741, "c": 4.673}, "sites": [["Be", "4a", 0.083, 0.1253, 0], ["Si", "4a", 0.0851, 0.6251, -0.0003], ["N", "4a", 0.0847, 0.1281, 0.3795], ["N", "4a", 0.0791, 0.6221, 0.374]], "relaxed_in": "r²SCAN", "starting_structure": "a measured one from the Crystallography Open Database"}, "values": {"host_band_gap_eV": 6.5, "stable_charges": [2, 1, 0, -1, -2], "transition_levels": [{"charges": "+2/+1", "above_valence_band_eV": 0.29, "below_conduction_band_eV": 6.21}, {"charges": "+1/0", "above_valence_band_eV": 2.76, "below_conduction_band_eV": 3.74}, {"charges": "0/-1", "above_valence_band_eV": 4.83, "below_conduction_band_eV": 1.67}, {"charges": "-1/-2", "above_valence_band_eV": 5.93, "below_conduction_band_eV": 0.57}], "formation_energy_with_fermi_level_at_valence_band_top_eV": {"+3": -0.76, "+2": -1.03, "+1": -0.74, "0": 2.02, "-1": 6.85, "-2": 12.78, "-3": 19.55}, "formation_energy_with_fermi_level_in_mid_gap_eV": 2.02, "growth_for_these_energies": {"favours_the_defect": "most", "chemical_potentials_from_elements_at_0_K_eV": {"Fe": 0.0, "Be": -1.92}, "in_equilibrium_with": ["elemental Fe", "N₂ gas at 1000 K and 1 bar", "solid Si₃N₄ from the Materials Project"]}, "unpaired_electrons": {"+2": 4, "+1": 5, "0": 4, "-1": 3, "-2": 2}, "capture_of_a_carrier": {"charge_before": 1, "captures": "electron", "zero_phonon_line_eV": 3.74, "relaxation_energy_eV": 0.57, "mean_phonon_energy_meV": 106, "huang_rhys_factor": 5.4, "classical_barrier_to_nonradiative_capture_eV": 4.4, "emission_peak_if_radiative_eV": 3.17, "emission_width_at_300_K_eV": 0.59}}, "ground_state": {"method": "r²SCAN", "program": "our DFT code", "energy_above_hull_meV_per_atom": 0, "magnetic_order": "none"}, "notes_on_the_results": {"notes": ["Aligned by the mean electrostatic potential, HSE06's valence-band top lies 0.68 eV below r²SCAN's, and its conduction-band bottom 0.02 eV above r²SCAN's, whose gap is 5.80 eV with the supercell's settings. Unless it is said below, a deep level stays put while those edges move, so its depth changes by that edge's shift.", "The formation energies and levels are from single points in our DFT code with r²SCAN, at the same k-point, on the structures that VASP relaxed: the perfect cell's and the defect's at charges of +4, +3, +2, +1, 0, −1, −2, −3 and −4. The elements' energies are our DFT code's too, as the chemical potentials are. The structures, the spins, the orbitals that decide which states count and the relaxation that follows a capture are VASP's. So are r²SCAN's own gap and band edges above, and the energy by which the perfect crystal traps a carrier, which therefore compares only roughly with the energies here.", "At a charge of 0, with four unpaired electrons and 92% of the atoms' spin on one Fe, it has 4 N at 1.95 to 1.98 Å, where Be had 4 N at 1.77 Å. At a charge of −1, with three unpaired electrons and 95% of the atoms' spin on one Fe, it has 4 N at 1.98 to 2.03 Å, where Be had 4 N at 1.77 Å. At a charge of +1, with five unpaired electrons and 85% of the atoms' spin on one Fe, it has 4 N at 1.91 Å, where Be had 4 N at 1.77 Å. At a charge of +2, with four unpaired electrons and 86% of the atoms' spin on one Fe, it has 4 N at 1.87 to 1.90 Å, where Be had 4 N at 1.77 Å. At a charge of −2, with two unpaired electrons and 92% of the atoms' spin on one Fe, it has 4 N at 1.96 to 2.19 Å, where Be had 4 N at 1.77 Å, and lies 0.3 Å off the site.", "At a charge of +1 the defect can capture an electron from the conduction-band bottom, which frees 3.74 eV. The atoms then move, by 0.6 amu^½ Å in mass-weighted distance, and give 0.57 eV to phonons, so the emission peaks at 3.17 eV. Of that relaxation, 0.23 eV is the correction for the cell's size, mostly for the ions' polarisation beyond it. The motion and its forces are only those within the cell. By the forces that set off that motion, the phonons' mean energy is 106 meV, and so the Huang–Rhys factor is 5.4. That makes the band 0.58 eV wide at half its height in the cold, and 0.59 eV at 300 K. The two states' parabolas cross 4.4 eV up, which is the classical barrier to capture without light. Any error in HSE06's gap passes into these energies. Stiff modes rule the phonons' mean energy, so the Huang–Rhys factor is a lower bound. This isn't the light of a transition within Fe's own d or f shells, which wasn't calculated. In our tests in GaN, this method's emission peaks were 0.15 to 0.9 eV too low.", "Where Fe has a partly filled d or f shell, its levels are less sure, since r²SCAN misplaces such a shell. That near the valence-band top, and at so high a charge, (+2/+1) may not lie in the gap at all, given the error of the correction for the cell's size.", "With the Fermi level at the valence-band top, the formation energy is 1.32 eV at a charge of +4 and 26.87 eV at −4. By these runs those charges are never stable, and in a larger cell the defect may not keep them.", "N₂ is taken as no richer than at 1000 K and 1 bar, and all else is at 0 K. With the Fermi level less than 0.74 eV above the valence-band top, or less than 0.11 eV below the conduction-band bottom, its energy is below zero, so it would form until it had pushed the Fermi level back.", "At a charge of +3, where it isn't stable, the last carriers may be the band's own, which only so small a cell holds near the defect. The size correction reaches 2.1 eV, so the energy at a charge of +3 and −3 is less sure. The level (+2/+1) lies inside r²SCAN's own valence band, and would leave the gap if it moved with that edge to HSE06's. By this method, the last hole at a charge of +2 is bound hardly more deeply, if at all, than one that traps itself in the perfect crystal, which gains 0.15 eV with its self-interaction avoided. So it may belong or pass to the host, and that charge may not be stable. An electron that might trap itself beside it wasn't sought. Only the nearest neighbours are listed, so longer bonds may be left out. HSE06 often makes so wide a gap too narrow, by a few tenths of an eV or, in the widest, by over 2 eV, so levels may lie further from one edge or both than is given, and one just inside the true gap may be missed. The edges' error also passes into the formation energies of charged states, and of those with a shallow or localised carrier."]}, "run_times": {"this_property": ["Our DFT code, r²SCAN single point, 11 runs: from 4 s (16 atoms, 72 k-points) to 92 s (128 atoms, 1 k-point, spin-polarised, charged cell) on 4 vCPUs, summing to 9.4 min.", "Our DFT code, HSE06 single point with band energies (16 atoms, 54 k-points, bands at 3 k-points): 18 s on 16 vCPUs (AMD EPYC).", "Our DFT code, r²SCAN single point with band energies (16 atoms, 180 k-points, bands at 4 k-points): 16 s on 4 vCPUs (AMD EPYC).", "Our DFT code, r²SCAN DFPT Γ-point phonons, permittivity and Born charges with their ground state (16 atoms, 72 k-points, further k-points of its own for the field's response): 11 s on 16 vCPUs (AMD EPYC).", "pydefect, finite-size charge corrections, 51 runs: 2 to 4 s each on 4 vCPUs, summing to 1.9 min.", "Its runs, timed or not, include those on the perfect crystal, and any on an element, but not those behind its hull of competing phases."]}}